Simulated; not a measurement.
{"formula": "MgCd3O4", "space_group": "Pmmm", "property": "point defect", "of": {"defect": "O vacancy", "site": ["O", "1e", 0, 0.5, 0]}, "method": {"name": "r²SCAN supercell at one k-point, searched from several starting structures in PBEsol, corrected for its size, and set against HSE06's band edges", "program": "VASP 6.6.1, with our DFT code for the band edges and the permittivity, and pydefect 0.10.1 for the correction", "known_error": "Seven anion vacancies' levels were 0.6 eV from measured ones on average; formation energies were 0.5 eV off for Schottky and Frenkel pairs, nearly all in halides, and a like calculation of neutral oxygen vacancies was 0.8 eV off."}, "notes": ["The remaining notes are on the crystal's structure and ground state.", "The gap of an oxide of Zn, Cd, In or tetravalent Sn in r²SCAN is often half the real one."], "caution": "Some of these results are doubtful; see the notes after them.", "structure": {"cell": {"a": 3.233, "b": 4.614, "c": 6.56}, "sites": [["Mg", "1a", 0, 0, 0], ["Cd", "1c", 0, 0, 0.5], ["Cd", "2t", 0.5, 0.5, 0.2448], ["O", "1e", 0, 0.5, 0], ["O", "1g", 0, 0.5, 0.5], ["O", "2s", 0.5, 0, 0.2247]], "relaxed_in": "r²SCAN", "starting_structure": "a calculated one from the Open Quantum Materials Database"}, "values": {"host_band_gap_eV": 1.29, "stable_charges": [2, 1, 0], "further_charges_may_be_stable": true, "transition_levels": [{"charges": "+2/+1", "above_valence_band_eV": 1.27, "below_conduction_band_eV": 0.01, "kind": "shallow donor"}, {"charges": "+1/0", "above_valence_band_eV": 1.28, "below_conduction_band_eV": 0.0, "kind": "shallow donor"}], "formation_energy_with_fermi_level_at_valence_band_top_eV": {"+2": -2.34, "+1": -1.06, "0": 0.22}, "formation_energy_with_fermi_level_in_mid_gap_eV": -1.05, "growth_for_these_energies": {"favours_the_defect": "most", "chemical_potentials_from_elements_at_0_K_eV": {"O": -2.51}, "in_equilibrium_with": ["the phases into which the crystal would decompose, in its place", "elemental Cd", "solid CdO from the Materials Project"]}, "opposite_growth": {"chemical_potentials_from_elements_at_0_K_eV": {"O": -1.1}, "in_equilibrium_with": ["the phases into which the crystal would decompose, in its place", "O₂ gas at 1000 K and 1 bar"], "adds_to_formation_energy_eV": 1.41}}, "ground_state": {"method": "r²SCAN", "program": "our DFT code", "energy_above_hull_meV_per_atom": 66, "magnetic_order": "none"}, "notes_on_the_results": {"notes": ["Charges from +2 to 0 were calculated, in a supercell of 80 atoms whose images lie 10.3 Å apart. There, at one mean-value k-point, away from Γ, VASP relaxed seven defect structures with PBEsol, and then, with r²SCAN, the best at each charge that the defect held. A relaxation stops, often at its first step in the second functional, once it is predicted to gain under 4 meV more in the first or 8 meV in the second, and that gain is counted. One that runs out of steps may have up to 50 meV left. The size correction (after Kumagai and Oba) uses a static permittivity of 17 to 71 by axis. Of three sites it is on the one that is lowest at a charge of +2, by 0.33 and 0.33 eV in PBEsol. Its other charges were started only there, and on another site its levels may differ.", "Aligned by the mean electrostatic potential, HSE06's valence-band top lies 0.72 eV below r²SCAN's, and its conduction-band bottom 0.12 eV above r²SCAN's, whose gap is 0.44 eV with the supercell's settings. Unless it is said below, a deep level stays put while those edges move, so its depth changes by that edge's shift.", "The level (+2/+1) is shallow: no deeper state of its electron was found by a search that began in PBEsol, and a hydrogen-like model with a calculated band mass of 0.19 free-electron masses binds it by roughly 0.013 eV. The level (+1/0) is shallow: no deeper state of its electron was found by a search that began in PBEsol, and a hydrogen-like model with a calculated band mass of 0.19 free-electron masses binds it by under 0.01 eV.", "At a charge of +2, its 4 nearest Cd (at first 2.28 Å away) move by under 0.05 Å on average, and its 2 nearest Mg (at first 2.31 Å away) move about 0.3 Å outwards.", "These energies put the crystal 66 meV per atom above its competing phases of other formulas, so it is taken as level with them, which narrows the chemical potentials' range or fixes them.", "No run was made at a negative charge, since the search stops where PBEsol shows no level of the defect's own for more electrons, so such a state isn't ruled out.", "O₂ is taken as no richer than at 1000 K and 1 bar, and all else is at 0 K. With the Fermi level less than 1.17 eV above the valence-band top its energy is below zero, so it would form until it had pushed the Fermi level back. No growth is in equilibrium with so unstable a crystal. Its own atoms' chemical potentials are on average 0.07 eV higher than those that are used, and one element's may be many times that, which would shift the formation energies, but not the levels.", "Another form of this crystal is 5 meV per atom lower, so this one may be unstable to a distortion that this supercell can't hold."]}, "run_times": {"this_property": ["Our DFT code, r²SCAN single point (8 atoms, 96 k-points): 7 s on 4 vCPUs (Intel Xeon).", "Our DFT code, HSE06 single point with band energies (8 atoms, 144 k-points, bands at 3 k-points): 56 s on 16 vCPUs (Intel Xeon).", "Our DFT code, r²SCAN single point with band energies (8 atoms, 250 k-points, bands at 4 k-points): 12 s on 4 vCPUs (Intel Xeon).", "Our DFT code, r²SCAN DFPT Γ-point phonons, permittivity and Born charges with their ground state (8 atoms, 360 k-points, further k-points of its own for the field's response): 77 s on 16 vCPUs (Intel Xeon).", "Our DFT code, r²SCAN DFPT Γ-point phonons with their ground state (8 atoms, 1,540 k-points): 74 s on 16 vCPUs (Intel Xeon).", "pydefect, finite-size charge corrections, 7 runs: 2 to 3 s each on 4 vCPUs, summing to 17 s.", "Its runs, timed or not, include those on the perfect crystal, and any on an element, but not those behind its hull of competing phases."]}}